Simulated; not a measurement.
{"formula": "Co2Ni2Pt", "space_group": "C2/m", "property": "magnetocrystalline anisotropy and orbital moments", "method": {"name": "r²SCAN with spin–orbit coupling, in the projected form, by second variation, summed by tetrahedra, without the spins' canting", "program": "dft", "known_error": "On 20 ferromagnetic metals in our tests, given their measured structures and orders, it had the measured easy direction for 16 and the anisotropy constant within a factor of two for 10, but another order can reverse its sign. r²SCAN has no unique form for spins that can tilt. On 60 random magnets with small cells, in the DFT code but with smearing, older PAW data and coarser k-meshes, the spin–orbit part in its multicollinear form, which we trust less, differed from the projected form's by a median of 21%, and had the other sign for 6."}, "notes": ["The anisotropy field is 2K/M, the magnetic hardness is √(K/μ₀M²), and the bound on the energy product is for a coercivity as large as that field.", "The anisotropy is for 0 K, and includes the dipolar energy. We haven't tested the orbital moments against measurements.", "The remaining notes are on the crystal's structure and ground state.", "r²SCAN puts the magnetic metals Cr, Fe and Co too low in energy beside many of their compounds, so one that has been made can seem unstable, most of all where that element is among its competing phases.", "r²SCAN can give a metal moments that are too large, or that the real one lacks, and can choose the wrong order."], "caution": "Some of these results are doubtful; see the notes after them.", "values": {"anisotropy_constant_MJ_per_m3": 0.7, "anisotropy_energy_meV_per_magnetic_atom": 0.064, "easy_axis": "b", "hard_axis": "[1 0 −0.19]", "direction_is_clear_of_the_k_point_error": true, "anisotropy_field_T": 1.6, "magnetic_hardness_parameter": 0.83, "bound_on_the_energy_product_kJ_per_m3": 255, "spin_magnetisation_T": 1.13, "orbital_moments_μB": {"spins along b": {"Co": 0.084, "Ni": 0.038, "Pt": 0.107}, "spins along [0.53 0 1]": {"Co": 0.083, "Ni": 0.031, "Pt": 0.104}}}, "structure": {"cell": {"a": 7.899, "b": 3.645, "c": 5.587, "beta": 133.14}, "sites": [["Co", "4i", 0.1934, 0, 0.596], ["Ni", "4i", 0.4039, 0, 0.2096], ["Pt", "2a", 0, 0, 0]], "relaxed_in": "r²SCAN", "starting_structure": "a calculated one from the Alexandria database"}, "ground_state": {"method": "r²SCAN", "program": "dft", "energy_above_hull_meV_per_atom": 37, "magnetic_order": "ferromagnetic"}, "notes_on_the_results": {"notes": ["Spin–orbit coupling is added to the collinear state by second variation. In r²SCAN the spin moments within atomic spheres are Co 2.07, Ni 0.81, Pt 0.36 μB. The magnetic atoms are taken to be those of Co and Ni.", "The easiest direction is b. Spins along [0.53 0 1] cost 0.064 meV per magnetic atom more, and along [1 0 −0.19], the hardest, 0.295. The barrier between the first two is K = 0.70 MJ/m³, to within about 0.19 from the k-points and how they are summed.", "In meV per magnetic atom, the energy along [0.53 0 1] less that along b is made of +0.0255 from spin–orbit coupling in second variation with smearing, +0.0340 from removing the smearing and +0.0051 from the dipolar fields between the atoms (without a sample's shape). Half the change in each element's spin–orbit energy is Co +0.1154, Ni +0.0080, Pt −0.0864. That splits what two elements cause together equally between them, and would add up to the first part if second order were exact. The shares leave out what removing the smearing adds, so they are at best a rough guide to which element causes the anisotropy.", "Orbital moments are means over a site's atoms, projected on orthogonalised (Löwdin) atomic orbitals, in second variation, and positive where parallel to the atom's spin.", "The elements' parts nearly cancel, so second variation may be far off a self-consistent result.", "The dipolar part is summed over the spin density of the run without spin–orbit coupling. It leaves out each atom's field on itself, taking an atom to be all the points that lie nearest to it.", "In its projected form, r²SCAN sees the spin density only along the direction that is being tested, so a tilt of the spins away from that direction has no exchange field. Symmetry lets the spins cant when they lie along some of these directions. The projected form leaves out the energy of that canting, which can exceed the whole anisotropy, and reverse its sign.", "The finest k-mesh has 18,900 points. The directions' energies are summed on it by tetrahedra, which have no smearing but converge more slowly with the k-mesh. The density, the spin and orbital moments and the elements' shares have a Gaussian smearing of 0.1 eV. The PAW data and the cutoff, of 627 eV, are the defaults of the DFT code."]}, "run_times": {"this_property": ["r²SCAN single point (5 atoms, 700 k-points, spin-polarised): 34 s on 4 vCPUs (Intel Xeon).", "NumPy and SciPy, dipolar sum over the spin density: 2 s on 4 vCPUs (Intel Xeon).", "r²SCAN single point with force-theorem magnetic anisotropy, continued from the converged state, 2 runs (5 atoms, 700 k-points, spin-polarised): 5.4 min (5,600-point k-mesh for the non-self-consistent bands) and 14 min (18,900-point k-mesh for the non-self-consistent bands) on 4 vCPUs (Intel Xeon).", "Together these used 80 vCPU-minutes."]}}